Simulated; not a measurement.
{"series": "Exchange of hydroxide, oxide or water for C₂H₂O₄, to give M(VI) with 2 × oxalate, at a net charge of 0", "what_changes": "the element M", "about": "These values are gathered from the members' own records, and the series may have further members that aren't given here. A pair of members is compared in the methods that have both. The methods disagree on it if two put it in opposite orders, each by more than any stated margin, and it's otherwise too close to tell if one is within that margin. Signs are counted likewise. A percentage is null where the mean size is within the margin. Agreement between methods doesn't show that they're right.", "quantities": [{"quantity": "log₁₀ K of exchange, with 12 outer waters", "methods_and_checks": ["Single points in def2-TZVPD and SMD water, with any CCSD(T) in a local approximation (DLPNO) and near its basis limit, on B3LYP-D4's structures and vibrations of the lowest forms that a learned potential proposed, at 25 °C. Any CCSD(T) has ωB97M-V's outer waters. All methods share their arrangements, which scatter by about 6 kJ/mol a solute, so small differences between members may be chance. We found too few measured constants of this sort to check it. As a rough guide, this is the check of our binding constants. Against 553 binding constants that were measured, or follow from measured constants, ωB97M-V's values with 12 outer waters were 2.5 powers of ten off on average (50% of their mean size), with a mean error of +1.8.", {"for": ["Mo"], "about": "The local approximation can err more for a metal's oxo ions than for other species. On seven such reactions it was within 0.04 eV of canonical CCSD(T) for four, and off by 1.0, 2.2 and 2.3 powers of ten for the rest, the last being for HMnO₄'s pKa with no outer waters, which it puts at −2.0 against the canonical −4.3 (about 50% off)."}], "members": [{"member": "Mo", "note": "[MoO₂(C₂O₄)(H₂O)₂] + C₂H₂O₄ ⇌ [MoO₂(C₂HO₄)₂(H₂O)] + H₂O.", "ωB97M-V": -3.7, "PBE0-D3(BJ)": -5.1, "r²SCAN-D4": -5.0, "CCSD(T)": -3.9}, {"member": "W", "note": "[WO(C₂O₄)(OH)₂(H₂O)] + C₂H₂O₄ ⇌ [WO₂(C₂HO₄)(C₂H₂O₄)(OH)(H₂O)]. Its record lists a doubt.", "ωB97M-V": -9.5, "PBE0-D3(BJ)": -11.2, "r²SCAN-D4": -11.3}], "agreement": {"margin": 0.5, "all methods": {"on_each_member's_sign": {"agree": 2, "disagree": 0}, "on_each_pair's_order": {"agree": 1, "disagree": 0}}, "PBE0-D3(BJ) against ωB97M-V": {"on_each_member's_sign": {"agree": 2, "disagree": 0}, "on_each_pair's_order": {"agree": 1, "disagree": 0}, "mean_difference": -1.55, "mean_absolute_difference_as_percent_of_the_mean_size": 23.5, "mean_absolute_difference_in_changes_between_members_as_percent_of_their_mean_size": 5.2}, "r²SCAN-D4 against ωB97M-V": {"on_each_member's_sign": {"agree": 2, "disagree": 0}, "on_each_pair's_order": {"agree": 1, "disagree": 0}, "mean_difference": -1.55, "mean_absolute_difference_as_percent_of_the_mean_size": 23.5, "mean_absolute_difference_in_changes_between_members_as_percent_of_their_mean_size": 8.6}}}, {"quantity": "log₁₀ K of exchange, with no outer waters", "methods_and_checks": ["Single points in def2-TZVPD and SMD water, with any CCSD(T) in a local approximation (DLPNO) and near its basis limit, on B3LYP-D4's structures and vibrations of the lowest forms that a learned potential proposed, at 25 °C. Each species' form was chosen by ωB97M-V, allowing for outer waters, and so needn't be its lowest without them, or in another method. We found too few measured constants of this sort to check it. As a rough guide, this is the check of our binding constants. Against 553 binding constants that were measured, or follow from measured constants, ωB97M-V's values with no outer waters were 9.3 powers of ten off on average (185% of their mean size), with a mean error of +9.3.", {"for": ["Mo"], "about": "The local approximation can err more for a metal's oxo ions than for other species. On seven such reactions it was within 0.04 eV of canonical CCSD(T) for four, and off by 1.0, 2.2 and 2.3 powers of ten for the rest, the last being for HMnO₄'s pKa with no outer waters, which it puts at −2.0 against the canonical −4.3 (about 50% off)."}], "members": [{"member": "Mo", "note": "[MoO₂(C₂O₄)(H₂O)₂] + C₂H₂O₄ ⇌ [MoO₂(C₂HO₄)₂(H₂O)] + H₂O.", "ωB97M-V": -1.7, "PBE0-D3(BJ)": -1.4, "r²SCAN-D4": -1.5, "LC-ωPBE-D3(BJ)": -1.6, "CCSD(T)": -1.9}, {"member": "W", "note": "[WO(C₂O₄)(OH)₂(H₂O)] + C₂H₂O₄ ⇌ [WO₂(C₂HO₄)(C₂H₂O₄)(OH)(H₂O)]. Its record lists a doubt.", "ωB97M-V": -7.3, "PBE0-D3(BJ)": -6.9, "r²SCAN-D4": -6.8, "LC-ωPBE-D3(BJ)": -7.8}], "agreement": {"margin": 0.5, "all methods": {"on_each_member's_sign": {"agree": 2, "disagree": 0}, "on_each_pair's_order": {"agree": 1, "disagree": 0}}, "PBE0-D3(BJ) against ωB97M-V": {"on_each_member's_sign": {"agree": 2, "disagree": 0}, "on_each_pair's_order": {"agree": 1, "disagree": 0}, "mean_difference": 0.35, "mean_absolute_difference_as_percent_of_the_mean_size": 7.8, "mean_absolute_difference_in_changes_between_members_as_percent_of_their_mean_size": 1.8}, "r²SCAN-D4 against ωB97M-V": {"on_each_member's_sign": {"agree": 2, "disagree": 0}, "on_each_pair's_order": {"agree": 1, "disagree": 0}, "mean_difference": 0.35, "mean_absolute_difference_as_percent_of_the_mean_size": 7.8, "mean_absolute_difference_in_changes_between_members_as_percent_of_their_mean_size": 5.4}, "LC-ωPBE-D3(BJ) against ωB97M-V": {"on_each_member's_sign": {"agree": 2, "disagree": 0}, "on_each_pair's_order": {"agree": 1, "disagree": 0}, "mean_difference": -0.2, "mean_absolute_difference_as_percent_of_the_mean_size": 6.7, "mean_absolute_difference_in_changes_between_members_as_percent_of_their_mean_size": 10.7}}}, {"quantity": "the product's shortest bond from the centre to that ligand, in Å", "methods_and_checks": ["B3LYP-D4 in C-PCM water, with no outer waters. Each species' form was chosen by ωB97M-V, allowing for outer waters, and so needn't be its lowest without them, or in another method."], "members": [{"member": "Mo", "note": "In [MoO₂(C₂HO₄)₂(H₂O)].", "B3LYP-D4": 1.994}, {"member": "W", "note": "In [WO₂(C₂HO₄)(C₂H₂O₄)(OH)(H₂O)].", "B3LYP-D4": 2.054}]}]}